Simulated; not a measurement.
{"series": "Loss of I from GeIₙH₄₋ₙ as a radical, in the gas", "what_changes": "the number of I ligands, n", "about": "These values are gathered from the members' own records, and the series may have further members that aren't given here. A pair of members is compared in the methods that have both. The methods disagree on it if two put it in opposite orders, each by more than any stated margin, and it's otherwise too close to tell if one is within that margin. Signs are counted likewise. A percentage is null where the mean size is within the margin. Agreement between methods doesn't show that they're right.", "quantities": [{"quantity": "the reaction's enthalpy at 298 K, in kJ/mol", "methods_and_checks": ["Single points, in Gaussian bases, on PBE0-D3(BJ) structures, with shared vibrational and spin–orbit terms. CCSD(T) is in a triple-zeta basis, with MP2's correction to quadruple zeta. A member may never have been made. The check that follows covers only the members that are marked as within it. On 36 measured main-group bond enthalpies (nearly all to H, halogens or alkyls, and none of them to Ga or In), ωB97M-V is off by a mean of 10 kJ/mol (3.1%), and passes the marks that were set beforehand."], "members": [{"member": "GeH3I", "note": "It's within the check.", "ωB97M-V": 263.3, "PBE0-D3(BJ)": 275.2, "r²SCAN-D4": 268.0, "ωB97M(2)": 278.2, "CCSD(T)": 274.6}, {"member": "GeH2I2", "note": "It's within the check.", "ωB97M-V": 249.0, "PBE0-D3(BJ)": 260.9, "r²SCAN-D4": 253.1, "ωB97M(2)": 266.6, "CCSD(T)": 263.8}, {"member": "GeHI3", "note": "It's within the check.", "ωB97M-V": 229.7, "PBE0-D3(BJ)": 240.1, "r²SCAN-D4": 230.5, "ωB97M(2)": 249.1, "CCSD(T)": 246.6}, {"member": "GeI4", "note": "It's within the check.", "ωB97M-V": 206.1, "PBE0-D3(BJ)": 214.4, "r²SCAN-D4": 202.6, "ωB97M(2)": 226.5, "CCSD(T)": 223.7}], "agreement": {"margin": 4.0, "all methods": {"on_each_member's_sign": {"agree": 4, "disagree": 0}, "on_each_pair's_order": {"agree": 6, "disagree": 0}}, "PBE0-D3(BJ) against ωB97M-V": {"on_each_member's_sign": {"agree": 4, "disagree": 0}, "on_each_pair's_order": {"agree": 6, "disagree": 0}, "mean_difference": 10.6, "mean_absolute_difference_as_percent_of_the_mean_size": 4.5, "mean_absolute_difference_in_changes_between_members_as_percent_of_their_mean_size": 6.4}, "r²SCAN-D4 against ωB97M-V": {"on_each_member's_sign": {"agree": 4, "disagree": 0}, "on_each_pair's_order": {"agree": 6, "disagree": 0}, "mean_difference": 1.52, "mean_absolute_difference_as_percent_of_the_mean_size": 1.4, "mean_absolute_difference_in_changes_between_members_as_percent_of_their_mean_size": 14.6}, "ωB97M(2) against ωB97M-V": {"on_each_member's_sign": {"agree": 4, "disagree": 0}, "on_each_pair's_order": {"agree": 6, "disagree": 0}, "mean_difference": 18.1, "mean_absolute_difference_as_percent_of_the_mean_size": 7.6, "mean_absolute_difference_in_changes_between_members_as_percent_of_their_mean_size": 9.6}, "CCSD(T) against ωB97M-V": {"on_each_member's_sign": {"agree": 4, "disagree": 0}, "on_each_pair's_order": {"agree": 6, "disagree": 0}, "mean_difference": 15.2, "mean_absolute_difference_as_percent_of_the_mean_size": 6.4, "mean_absolute_difference_in_changes_between_members_as_percent_of_their_mean_size": 11.0}}}, {"quantity": "the length of the bond that breaks, in Å", "methods_and_checks": ["Relaxed in PBE0-D3(BJ), in the DFT code. On 33 measured gas-phase bond lengths, PBE0-D3(BJ) is off by a mean of 0.009 Å (0.5%), and passes the marks that were set beforehand."], "members": [{"member": "GeH3I", "PBE0-D3(BJ)": 2.515}, {"member": "GeH2I2", "PBE0-D3(BJ)": 2.505}, {"member": "GeHI3", "PBE0-D3(BJ)": 2.501}, {"member": "GeI4", "PBE0-D3(BJ)": 2.504}]}]}